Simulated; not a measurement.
{"formula": "Na3Y3MnS8", "space_group": "R-3m", "property": "magnetic ground state among collinear orders", "method": {"name": "r²SCAN", "program": "dft", "known_error": "On insulators without a U in our tests, it told rightly whether a magnet has a net moment or is an antiferromagnet in 124 of 135, missed measured ordered moments by 0.4 μB on average, and gave an order to 9 of 22 that really have none. Its competing phases and elements may have used any of our builds. Put on one zero, their energies agreed within 0.13 meV per atom in nine of ten, but about one magnetic run in fifty ended in another state."}, "notes": ["The moments are spins alone, and a site's is that within a sphere whose radius is about 0.4 of its atom's shortest bond.", "A label such as S2 counts that element's sites, in the structure's order."], "caution": "Some of these results are doubtful; see the notes after them.", "structure": {"cell": {"a": 7.748, "c": 19.97}, "sites": [["Na", "9d", 0.5, 0, 0.5], ["Y", "9e", 0.5, 0, 0], ["Mn", "3a", 0, 0, 0], ["S", "6c", 0, 0, 0.2567], ["S", "18h", 0.1491, 0.8509, 0.0699]], "relaxed_in": "r²SCAN", "starting_structure": "a calculated one from the Alexandria database"}, "values": {"magnetic_order": "antiferromagnetic", "kind_of_order_is_decided_in_this_method": true, "net_moment_μB_per_formula_unit": 0.0, "site_moments_μB": {"Mn": [3.22, -3.22], "S2": [0.05, -0.05]}, "list_of_orders": [{"order": "the ground state's order (spins opposed in 2/3 of the Mn–Mn pairs at 7.75 Å and 2/3 at 8.02 Å)", "energy_meV_per_magnetic_atom": -3.4}, {"order": "spins opposed in 2/3 of the Mn–Mn pairs at 7.75 Å and 1/3 at 8.02 Å", "energy_meV_per_magnetic_atom": -3.0}, {"order": "spins opposed in none of the Mn–Mn pairs at 7.75 Å and all at 8.02 Å", "energy_meV_per_magnetic_atom": -1.3}, {"order": "parallel spins", "energy_meV_per_magnetic_atom": 0}]}, "ground_state": {"method": "r²SCAN", "program": "dft", "energy_above_hull_meV_per_atom": 67}, "notes_on_the_results": {"notes": ["By their coarse meshes of k-points, the list's energies can be several meV off.", "Spins are opposed in 2/3 of the Mn–Mn pairs at 7.75 Å and in 2/3 at 8.02 Å. The spins form alternating (012) layers, 5.6 Å apart. With its spins parallel, the net moment is 3.00 μB per formula unit, which counts the spin outside the spheres too.", "This is the lowest state found from four collinear starts. The list's distances and energies, per Mn, are from rougher runs with fewer k-points, on the structure relaxed from parallel spins. With the full k-points, and relaxed only where that promised a gain, this state lies 3.4 meV per Mn below parallel spins. Relaxing this order promised next to no gain, so its structure is the one to which the parallel start relaxed.", "Without a U, the gap in r²SCAN of a compound with moments on an open d shell can be several times too narrow."]}}